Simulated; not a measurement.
{"film": "amorphous LaAlO₃", "guest": "Zn", "method": "Plane-wave PAW DFT in our DFT code, at Γ, in fixed periodic cells with one added atom of the guest. Many starts were proposed by a learned potential, and r²SCAN found every structure here, with a cutoff of 330 eV, coarse grids and a held total spin. Energies are single points at those structures, with a free spin and the program's search for lower electronic states, in r²SCAN, r²SCAN+rVV10 and PBEsol at 570 eV, and in HSE06 and DD-PBE0 at 510 eV. (The cutoffs are smooth, and the program's warnings quote their upper ends, 10% higher.) Another method may prefer another site, spin or path than r²SCAN's. DD-PBE0 is PBE0 with 1/ε∞ of exact exchange, here 0.29. A full shell with a wide gap was tested for a magnetic state only in r²SCAN. There is no spin–orbit coupling, and no thermal or zero-point term. A cell's highest filled and lowest empty Kohn–Sham levels are given where they lie at the guest, shifted for its images, which can put them outside the gap.", "cells": "The film is modelled by 6 periodic cells, with no surface, which were chosen from 8 for a low energy and a wide gap. First the learned potential PET-MAD-S 1.6 quenched them from the melt at a median rate of about 60 K/ps, with springs to keep hot anions from pairing. r²SCAN, in an earlier build of our DFT code, then aged each by keeping whichever of over 100 local disturbances lowered it, and r²SCAN+rVV10 relaxed it to zero stress. This record uses 2 of them.", "check_against_measurements": "We found no measured energy of solution or charge level to check these against. Ten ions' bonds in silica, two silicate glasses and As₂Se₃ were a mean of 3.7% from those in X-ray absorption, and mostly too long, which missed our mark of 3%. The measured ions have compensating charges nearby, which these lack, and six are in a glass of another composition.", "known_errors": "Cells scatter by a median 0.14 eV, and in 10 trials another seed's first search moved the stablest energy by a mean of 0.15 eV (each about 6% of a typical one), and at worst by 0.65 eV. In cells four times as large, 9 energies at charge +1 moved by a mean of 0.02 eV (about 1%), 16 at +2 by 0.10 eV (2%), and 10 at higher charges by 0.25 eV (5%), and at worst by 0.53 eV. About a tenth of charged sites have a potential that is centred away from the guest, and can be further off. VASP's r²SCAN, at the same structures, differed from 21 energies of solution by a mean of 0.04 eV (1.5%). A search twice as hard found a site over 0.1 eV lower for 16 of 81 charges, and ended that much higher for 3. Real films have rarer and deeper sites, and other defects, than a few small cells do, and their density may differ.", "film_alone": {"atoms_in_a_cell": {"Al": 21, "La": 21, "O": 63}, "density_g_per_cm3": 4.99, "r²SCAN_permittivity_at_Γ_as_a_median_of_three_cells": {"static": 16.14, "optical": 3.48}, "gap_at_Γ_eV": {"r²SCAN": 4.15, "r²SCAN+rVV10": 4.06, "PBEsol": 3.61, "HSE06": 5.2, "DD-PBE0": 6.3}}, "definitions": "An energy of solution is that of moving one atom from its own crystal (hcp Zn, relaxed in each semilocal method on a dense mesh), or from the vacuum, to the lowest site found in a cell. Any electrons go to or from the middle of that method's gap. A real contact sets another Fermi level, and each eV higher adds the charge × 1 eV, so a negative energy needn't mean that the metal dissolves. A charge is the whole cell's, and needn't be the guest's oxidation state. Its images are corrected by Kumagai and Oba's scheme. Charges from 0 to +2 were tried. A learned potential relaxed over 100 starts in a cell, in its voids and its bonds, and at each charge r²SCAN relaxed the lowest few and some others. In cell 1 r²SCAN also started from low sites found there for Pd, W and Mg. In cell 2 r²SCAN also started from low sites found there for Cu, Mg and Ir. The guest replaces no atom, so a slow reaction with the film could end lower. A charge has values only if r²SCAN leaves no loose electron, hole or spin in the film in at least half of the cells, though the film's own bonds may take up or give a pair of electrons. A level under 0 or over the gap lies in a band. Two of the film's atoms count as bonded up to 0.33 Å over their covalent radii's sum, unless both are Si, Ge, B or P and they share two or more N, O or C neighbours. A bond is listed as broken or made only if their distance also changes by over 0.5 Å, and a metal's contacts with metals, Si or Ge aren't listed.", "stablest_charge_at_mid-gap": {"r²SCAN": "+2", "r²SCAN+rVV10": "+2", "PBEsol": "+2", "HSE06": "+2", "DD-PBE0": "+2"}, "its_mean_energy_of_solution_eV": {"from_its_crystal": {"r²SCAN": -0.5, "r²SCAN+rVV10": -0.69, "PBEsol": -0.44}, "from_the_free_atom": {"r²SCAN": -1.98, "r²SCAN+rVV10": -2.38, "PBEsol": -2.02, "HSE06": -1.99, "DD-PBE0": -2.22}}, "mean_charge_levels_over_the_valence_edge_eV": {"r²SCAN": {"+2/0": 3.12}, "r²SCAN+rVV10": {"+2/0": 3.09}, "PBEsol": {"+2/0": 2.82}, "HSE06": {"+2/0": 3.92}, "DD-PBE0": {"+2/0": 4.56}}, "methods_agree_on": {"the_stablest_charge": true, "the_sign_from_its_crystal": true, "the_sign_from_the_free_atom": true}, "by_charge": {"0": {"mean_from_its_crystal_eV": {"r²SCAN": 1.58, "r²SCAN+rVV10": 1.42, "PBEsol": 1.59}, "mean_from_the_free_atom_eV": {"r²SCAN": 0.1, "r²SCAN+rVV10": -0.26, "PBEsol": 0.01, "HSE06": 0.65, "DD-PBE0": 0.61}, "r²SCAN_lowest_sites": {"cell 1": {"from_its_crystal_eV": 1.64, "film's_bonds_changed": {"broken": {"Al–O": 1, "La–O": 9}, "made": {"La–O": 14}}, "neighbours_Å": "O 2.00, La 3.23, La 3.25", "guest's_Bader_charge_e": 0.16, "cell's_moment_μB": 0, "highest_filled_level": {"over_the_film's_valence_edge_eV": 1.9, "share_on_the_guest": 0.49}, "atoms_within_3.6_Å_of_the_guest_xyz": "O -1.05 -1.42 -0.95; O -0.19 -0.13 2.70; O 1.58 -2.06 1.07; O -1.48 1.45 -2.08; Al 1.28 -1.06 2.46; La 0.43 -1.21 -2.95; O -1.45 2.38 1.63; La 0.72 2.36 2.09; La 3.23 -0.37 -0.01; O 1.60 1.34 -2.49; Al 0.04 2.17 -2.53; O 0.51 3.12 -1.11; O 2.49 0.21 2.25; O -3.37 0.31 0.12; O 2.53 -1.28 -1.88; Al -1.93 -2.84 -0.46"}, "cell 2": {"from_its_crystal_eV": 1.52, "film's_bonds_changed": {"broken": {"La–O": 4}, "made": {"La–O": 4}}, "neighbours_Å": "O 1.93, O 2.42, La 3.10, La 3.12", "guest's_Bader_charge_e": 0.19, "cell's_moment_μB": 0, "highest_filled_level": {"over_the_film's_valence_edge_eV": 2.0, "share_on_the_guest": 0.44}, "atoms_within_3.6_Å_of_the_guest_xyz": "O -0.01 0.77 -1.77; O -2.04 1.25 0.36; O 2.10 1.33 0.07; Al -1.49 1.40 2.00; Al 2.77 -0.15 0.80; O 1.90 -1.11 2.01; Al 0.04 -0.45 -3.01; La 0.89 -2.91 0.58; O 0.36 -2.05 -2.32; La -2.78 -1.32 0.50; O -0.03 2.33 2.20; O -2.00 -0.13 2.79; O -1.26 -3.19 0.17; La -1.96 2.26 -1.73; O 3.18 -1.48 -0.30"}}}, "+1": {"mean_from_its_crystal_eV": {"r²SCAN": 0.95, "r²SCAN+rVV10": 0.75, "PBEsol": 1.11}, "mean_from_the_free_atom_eV": {"r²SCAN": -0.53, "r²SCAN+rVV10": -0.93, "PBEsol": -0.47, "HSE06": -0.16, "DD-PBE0": -0.31}, "r²SCAN_lowest_sites": {"cell 1": {"from_its_crystal_eV": 1.05, "charge_correction_in_that_eV": 0.03, "film's_bonds_changed": {"broken": {"Al–O": 1, "La–O": 8}, "made": {"La–O": 12}}, "neighbours_Å": "O 1.92, O 1.98", "guest's_Bader_charge_e": 0.72, "cell's_moment_μB": 1.0, "guest's_Hirshfeld_moment_μB": 0.4, "highest_filled_level": {"over_the_film's_valence_edge_eV": 1.87, "share_on_the_guest": 0.46}, "lowest_empty_level": {"over_the_film's_valence_edge_eV": 3.23, "share_on_the_guest": 0.4}, "atoms_within_3.6_Å_of_the_guest_xyz": "O -0.66 -1.39 -1.15; O 0.02 -0.33 1.95; Al 1.61 -1.02 2.14; O -1.07 1.46 -2.24; O -1.03 2.40 1.30; O 2.07 -1.98 0.78; O -2.97 0.28 -0.10; Al -1.56 -2.83 -0.72; La 1.12 2.68 1.74; O 2.70 0.36 2.01; La 0.83 -1.08 -3.13; La -2.18 -1.05 2.49; Al 0.42 2.23 -2.69; O 0.92 3.16 -1.26; O 1.97 1.37 -2.67"}, "cell 2": {"from_its_crystal_eV": 0.85, "charge_correction_in_that_eV": 0.08, "film's_bonds_changed": {"broken": {"Al–O": 2, "La–O": 9}, "made": {"Al–O": 3, "La–O": 11}}, "neighbours_Å": "O 1.96, O 1.99, O 2.00", "guest's_Bader_charge_e": 0.71, "cell's_moment_μB": 1.0, "guest's_Hirshfeld_moment_μB": 0.39, "highest_filled_level": {"over_the_film's_valence_edge_eV": 2.03, "share_on_the_guest": 0.45}, "atoms_within_3.6_Å_of_the_guest_xyz": "O -1.39 1.20 0.67; O 0.20 0.57 -1.90; O -1.12 -1.61 0.42; Al 1.19 -0.82 -2.42; Al -0.17 -2.68 1.41; O 0.55 -2.36 -1.96; La -0.15 2.86 1.68; La -2.59 -0.36 2.06; O 1.39 -2.32 2.15; O -0.54 0.78 3.34; La 1.60 2.69 -1.77"}}}, "+2": {"mean_from_its_crystal_eV": {"r²SCAN": -0.5, "r²SCAN+rVV10": -0.69, "PBEsol": -0.44}, "mean_from_the_free_atom_eV": {"r²SCAN": -1.98, "r²SCAN+rVV10": -2.38, "PBEsol": -2.02, "HSE06": -1.99, "DD-PBE0": -2.22}, "r²SCAN_lowest_sites": {"cell 1": {"from_its_crystal_eV": -0.34, "charge_correction_in_that_eV": 0.2, "film's_bonds_changed": {"broken": {"Al–O": 1, "La–O": 7}, "made": {"La–O": 10}}, "neighbours_Å": "O 1.95, O 2.00, O 2.02, O 2.04", "guest's_Bader_charge_e": 1.29, "cell's_moment_μB": 0, "atoms_within_3.6_Å_of_the_guest_xyz": "O 0.77 -0.72 1.64; O 0.29 -1.36 -1.43; O -1.96 0.22 -0.43; O 0.07 1.92 0.69; O -0.12 1.41 -2.60; Al -0.54 -2.91 -1.13; Al 2.45 -1.20 1.74; La -1.28 2.83 -0.96; La -1.19 -1.76 2.49; La -1.65 -0.37 -2.85; O -1.45 -3.00 0.40; Al -3.37 0.38 0.59"}, "cell 2": {"from_its_crystal_eV": -0.67, "charge_correction_in_that_eV": 0.24, "film's_bonds_changed": {"broken": {"Al–O": 4, "La–O": 10}, "made": {"Al–O": 4, "La–O": 12}}, "neighbours_Å": "O 1.91, O 1.95, O 1.96, O 2.04", "guest's_Bader_charge_e": 1.32, "cell's_moment_μB": 0, "atoms_within_3.6_Å_of_the_guest_xyz": "O 0.36 -0.74 1.72; O 1.52 -0.44 -1.14; O -1.91 -0.13 -0.42; O 0.97 1.77 0.23; Al 2.74 -1.46 -0.42; Al 1.01 -2.34 2.00; O -1.18 2.59 1.58; Al 0.13 3.24 0.59; La -0.58 0.67 3.25; La 1.76 2.02 -2.12; Al -3.27 -1.24 -0.08; O 2.21 -2.66 0.74; La -1.97 -0.11 -2.95"}}}}, "run_times": ["the guest's starting places, by geometry alone, 2 runs: 12 to 13 s each on 4 vCPUs (Intel Xeon).", "relaxations with a learned potential, and not DFT, 12 runs (106 atoms): 6 to 19 s each on one shared H100.", "relaxations at each charge, in r²SCAN at the searches' cutoff, in our DFT code, 2 runs (106 atoms): 1,226 to 1,695 s each on 8 vCPUs (AMD EPYC, AMD EPYC 9755).", "relaxations at each charge, in r²SCAN at the searches' cutoff, in our DFT code, 8 runs (106 atoms): 77 to 836 s each on 4 vCPUs (AMD EPYC, AMD EPYC 9755, Intel Xeon).", "single points in r²SCAN, then r²SCAN+rVV10, then PBEsol, with the search for lower states, in our DFT code, 8 runs (105 to 106 atoms): 85 to 564 s each on 8 vCPUs (AMD EPYC, AMD EPYC 9755, Intel Xeon).", "single points in HSE06, then DD-PBE0, with the search for lower states, in our DFT code, 2 runs (105 atoms): 16 to 19 s each on one H200.", "relaxations of the film with the guest taken out, in r²SCAN at the searches' cutoff, in our DFT code, 4 runs (105 atoms): 373 to 935 s each on 4 vCPUs (AMD EPYC, AMD EPYC 9755, Intel Xeon).", "single points in r²SCAN, with the search for lower states, in our DFT code, 4 runs (105 atoms): 42 to 220 s each on 8 vCPUs (AMD EPYC, AMD EPYC 9755).", "single points in HSE06, then DD-PBE0, with the search for lower states, in our DFT code, 6 runs (106 atoms): 15 to 38 s each on one H100.", "the free atom in r²SCAN, in our DFT code (1 atoms): 19 s on 8 vCPUs (AMD EPYC).", "the free atom in r²SCAN+rVV10, in our DFT code (1 atoms): 18 s on 8 vCPUs (AMD EPYC).", "the free atom in PBEsol, in our DFT code (1 atoms): 8 s on 8 vCPUs (AMD EPYC).", "the free atom in HSE06, in our DFT code (1 atoms): 29 s on 8 vCPUs (AMD EPYC).", "the free atom in DD-PBE0, in our DFT code (1 atoms): 66 s on 8 vCPUs (Intel Xeon).", "the guest's own crystal, relaxed in r²SCAN, in our DFT code (2 atoms): 11 s on 8 vCPUs (AMD EPYC).", "the guest's own crystal, relaxed in r²SCAN+rVV10, in our DFT code (2 atoms): 12 s on 8 vCPUs (AMD EPYC).", "the guest's own crystal, relaxed in PBEsol, in our DFT code (2 atoms): 8 s on 8 vCPUs (AMD EPYC)."]}